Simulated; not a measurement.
{"material": "PdBi₂ on AlSb(001)", "family": "metallic compounds on III–V and II–VI semiconductors", "design": {"semiconductor": "AlSb", "face": "(001)", "contact": "PdBi2"}, "name": "PdBi₂ on AlSb(001)", "semiconductor": "AlSb", "semiconductor_face": "(001)", "contact": "PdBi2", "contact_structure": "relaxed from COD 9012855", "contact_space_group": "C2/m", "spin": "none, so any magnetic order is left out", "terminating_element": null, "segregated_element": null, "method": "Periodic cells of alternating semiconductor and contact, each with two interfaces and its own orientation of the contact, which takes the strain. The learned potential PET-MAD chose each cell's endings and arrangement. Our DFT code then relaxed all but the semiconductor's middle in r²SCAN (PAW, 480 eV). A barrier joins r²SCAN's Fermi level to the bulk's HSE06 band edges through the electrostatic potential in that middle, with spin–orbit coupling in the valence edge. It and the interface energy are means of the cell's two interfaces. The interface energy is against the bulk semiconductor and the strained contact, whose strain energy is the learned potential's, at the chemical potentials given, which are in the middle of any range that is left free, and against the pure element for any added atoms. That with no reservoir has each cell at the potentials that favour it least, of those that the two crystals allow. A relaxation has settled once its forces are under 0.12 eV/Å and the next step promises under 0.03 eV, or once they are under 0.35 eV/Å and two steps have gained under 0.03 eV.", "check_against_measurements": {"summary": "This method failed its comparison with measurements on such contacts. Against 47 published barriers of cleanly laid contacts on III–V crystals, nearly all pure metals and two on an antimony-covered face, it was 0.30 eV off (root mean square), and 0.19 eV too low on average. The difference between two contacts on one crystal was 0.22 eV off, which is worse than the 0.17 eV of predicting none, though the difference between two semiconductors under one metal did beat that. These compounds, the ordered alloys and interface energies are unchecked. So these values are this method's, and aren't known to be a real contact's.", "properties": {}}, "notes": ["every interface is clean and at 0 K; the search lets the outer 3 to 4 Å of each crystal mix, which for a reactive metal can take up most or all of the contact, as that may be only 11 Å thick", "the search is short and can miss the lowest arrangement, and the barriers have no image lowering or band bending", "the k-mesh is shifted to leave out the zone's centre, so states at a band's very edge aren't sampled; a negative barrier means that the Fermi level lies in the band, and its size is rough", "VASP supplied the band edges' small steps from the k-mesh to the true extrema, and the spin–orbit shift"], "caution": "Some of these results are doubtful; see the notes after them.", "electron_barrier_eV": 1.03, "hole_barrier_eV": 0.54, "hse06_band_gap_eV": 1.57, "interface_energy_J_per_m2": 0.52, "interface_energy_with_no_reservoir_J_per_m2": 0.69, "values_are": "means over the cells", "cells_without_a_result": 0, "barrier_standard_error_eV": 0.07, "barrier_standard_error_is": "from the 0.14 eV by which such a contact's cells usually scatter", "chemical_potentials_against_the_elements_eV": {"Al": -0.27, "Sb": -0.27, "Pd": -0.3, "Bi": -0.15}, "cells": [{"contact_face": "(111)", "contact_strains_percent": [2.0, -3.5], "area_angstrom2": 95.5, "formula": "Al39Bi32Pd23Sb35", "electron_barrier_eV": 1.01, "hole_barrier_eV": 0.56, "interface_energy_J_per_m2": 0.39, "rough_electron_barriers_at_the_semiconductors_upper_and_lower_faces_from_the_field_in_its_middle_eV": [0.96, 1.07], "k_mesh": [4, 4, 1], "largest_force_eV_per_angstrom": 0.074, "relaxation_settled": true, "thickest_mixed_layer_angstrom": 0.8, "contact_atoms": 55, "contact_atoms_over_3.6_angstrom_from_the_semiconductors": 32, "structure_from_the_learned_potential": {"lattice_angstrom": [[4.37, 8.74, 0.0], [-8.74, 4.37, 0.0], [4.406, 3.29, 36.646]], "species": ["Pd", "Pd", "Bi", "Bi", "Bi", "Bi", "Bi", "Bi", "Bi", "Bi", "Pd", "Pd", "Pd", "Pd", "Al", "Al", "Pd", "Pd", "Al", "Al", "Sb", "Sb", "Sb", "Sb", "Sb", "Al", "Al", "Al", "Al", "Al", "Sb", "Sb", "Sb", "Sb", "Sb", "Al", "Al", "Al", "Al", "Al", "Sb", "Sb", "Sb", "Sb", "Sb", "Al", "Al", "Al", "Al", "Al", "Sb", "Sb", "Sb", "Sb", "Sb", "Al", "Al", "Al", "Al", "Al", "Sb", "Sb", "Sb", "Sb", "Sb", "Al", "Al", "Al", "Al", "Al", "Sb", "Sb", "Sb", "Sb", "Sb", "Al", "Al", "Al", "Al", "Al", "Sb", "Sb", "Sb", "Sb", "Sb", "Al", "Al", "Al", "Pd", "Al", "Pd", "Al", "Pd", "Pd", "Pd", "Bi", "Bi", "Bi", "Bi", "Bi", "Bi", "Bi", "Bi", "Pd", "Pd", "Pd", "Pd", "Bi", "Bi", "Bi", "Bi", "Bi", "Bi", "Bi", "Bi", "Pd", "Pd", "Pd", "Pd", "Bi", "Bi", "Bi", "Bi", "Bi", "Bi", "Bi", "Bi", "Pd", "Pd"], "cartesian_positions_angstrom": [[-3.872, 7.133, -15.746], [2.671, 9.253, -15.455], [-6.582, 6.952, -14.648], [2.002, 6.487, -14.46], [-0.154, 9.435, -14.287], [-4.525, 4.061, -13.83], [-1.352, 2.902, -13.677], [-1.511, 6.455, -14.021], [-3.719, 9.456, -13.759], [-8.199, 4.159, -13.675], [-4.199, 6.731, -13.043], [2.238, 8.869, -12.716], [-6.265, 8.792, -12.549], [-1.443, 10.881, -11.942], [-3.381, 2.036, -11.57], [1.608, 6.605, -11.552], [-0.379, 8.15, -11.765], [-0.421, 5.166, -11.737], [-5.79, 6.595, -11.29], [-2.512, 6.592, -11.247], [-6.492, 4.223, -10.276], [-2.244, 9.037, -10.035], [-2.323, 4.144, -10.036], [2.21, 8.753, -9.997], [2.105, 4.383, -9.892], [-0.064, 8.736, -8.509], [-8.602, 4.376, -8.594], [-0.156, 4.304, -8.478], [-4.49, 4.372, -8.479], [-4.389, 8.82, -8.438], [-4.366, 2.184, -6.942], [-4.368, 6.58, -6.968], [-4.362, 11.001, -6.944], [0.014, 2.13, -6.956], [-0.022, 6.533, -6.981], [2.185, 6.555, -5.408], [-2.185, 2.185, -5.408], [-2.185, 6.555, -5.408], [-2.185, 10.925, -5.408], [-6.555, 6.555, -5.408], [2.185, 8.74, -3.863], [-2.185, 4.37, -3.863], [-2.185, 8.74, -3.863], [-6.555, 4.37, -3.863], [2.185, 4.37, -3.863], [-4.37, 8.74, -2.318], [0.0, 0.0, -2.318], [0.0, 4.37, -2.318], [0.0, 8.74, -2.318], [-4.37, 4.37, -2.318], [-4.37, 10.925, -0.772], [0.0, 2.185, -0.772], [0.0, 6.555, -0.772], [-4.37, 2.185, -0.772], [-4.37, 6.555, -0.772], [-2.185, 6.555, 0.772], [-2.185, 10.925, 0.772], [-6.555, 6.555, 0.772], [2.185, 6.555, 0.772], [-2.185, 2.185, 0.772], [-2.185, 8.74, 2.318], [-6.555, 4.37, 2.318], [2.185, 4.37, 2.318], [2.185, 8.74, 2.318], [-2.185, 4.37, 2.318], [0.0, 4.37, 3.863], [0.0, 8.74, 3.863], [-4.37, 4.37, 3.863], [-4.37, 8.74, 3.863], [-4.37, 13.11, 3.863], [0.0, 6.555, 5.408], [-4.37, 2.185, 5.408], [-4.37, 6.555, 5.408], [-4.37, 10.925, 5.408], [0.0, 2.185, 5.408], [-6.55, 6.552, 6.931], [2.208, 6.565, 6.964], [-2.229, 2.092, 6.981], [-2.178, 6.519, 6.93], [-2.18, 10.99, 6.942], [-2.459, 4.35, 8.434], [-1.994, 8.774, 8.443], [-6.42, 8.715, 8.489], [-6.456, 4.397, 8.54], [2.082, 8.667, 8.621], [-0.058, 0.798, 9.757], [-0.066, 4.058, 9.767], [-4.018, 7.719, 9.796], [-4.419, 5.314, 10.073], [-0.033, 7.876, 10.187], [-1.561, 5.968, 10.416], [-6.283, 6.882, 10.835], [-6.947, 4.509, 11.267], [-2.222, 8.74, 11.227], [0.096, 2.427, 11.575], [-4.872, 9.28, 12.307], [-2.64, 2.564, 12.373], [3.704, 8.337, 12.603], [-3.234, 6.085, 12.638], [-0.003, 5.068, 12.666], [-1.915, 11.088, 12.876], [0.13, 8.508, 12.998], [-6.654, 6.168, 13.644], [-2.678, 8.49, 14.061], [-0.612, 1.872, 14.309], [-4.201, 10.875, 14.656], [-2.07, 4.295, 14.531], [-4.703, 4.319, 15.674], [1.864, 6.602, 15.721], [-4.86, 8.103, 15.839], [-2.801, 1.449, 15.978], [-1.77, 6.62, 16.137], [-8.38, 4.385, 16.294], [-1.998, 10.19, 16.36], [0.174, 3.739, 16.319], [-2.448, 3.887, 17.385], [-4.644, 10.372, 17.494], [2.422, 8.296, 17.949], [-4.055, 6.202, 17.799], [-6.677, 6.446, 18.885], [-0.177, 8.473, 19.051], [1.786, 5.513, 19.1], [-4.784, 3.527, 19.06], [-3.804, 8.48, 19.476], [-1.589, 2.017, 19.27], [-4.096, 12.118, 19.688], [-1.774, 5.592, 19.576], [-4.347, 5.778, 20.698], [1.973, 7.699, 20.804]]}, "structure_relaxed_in_r2scan": {"lattice_angstrom": [[4.37, 8.74, 0.0], [-8.74, 4.37, 0.0], [4.391, 3.262, 36.585]], "species": ["Pd", "Pd", "Bi", "Bi", "Bi", "Bi", "Bi", "Bi", "Bi", "Bi", "Pd", "Pd", "Pd", "Pd", "Al", "Al", "Pd", "Pd", "Al", "Al", "Sb", "Sb", "Sb", "Sb", "Sb", "Al", "Al", "Al", "Al", "Al", "Sb", "Sb", "Sb", "Sb", "Sb", "Al", "Al", "Al", "Al", "Al", "Sb", "Sb", "Sb", "Sb", "Sb", "Al", "Al", "Al", "Al", "Al", "Sb", "Sb", "Sb", "Sb", "Sb", "Al", "Al", "Al", "Al", "Al", "Sb", "Sb", "Sb", "Sb", "Sb", "Al", "Al", "Al", "Al", "Al", "Sb", "Sb", "Sb", "Sb", "Sb", "Al", "Al", "Al", "Al", "Al", "Sb", "Sb", "Sb", "Sb", "Sb", "Al", "Al", "Al", "Pd", "Al", "Pd", "Al", "Pd", "Pd", "Pd", "Bi", "Bi", "Bi", "Bi", "Bi", "Bi", "Bi", "Bi", "Pd", "Pd", "Pd", "Pd", "Bi", "Bi", "Bi", "Bi", "Bi", "Bi", "Bi", "Bi", "Pd", "Pd", "Pd", "Pd", "Bi", "Bi", "Bi", "Bi", "Bi", "Bi", "Bi", "Bi", "Pd", "Pd"], "cartesian_positions_angstrom": [[-3.874, 7.128, -15.723], [2.626, 9.249, -15.454], [-6.59, 6.923, -14.647], [2.007, 6.477, -14.46], [-0.176, 9.436, -14.302], [-4.538, 4.039, -13.849], [-1.31, 2.872, -13.754], [-1.478, 6.445, -13.992], [-3.716, 9.396, -13.848], [-8.247, 4.12, -13.705], [-4.207, 6.699, -13.026], [2.206, 8.821, -12.693], [-6.261, 8.805, -12.548], [-1.353, 10.891, -11.901], [-3.289, 2.101, -11.598], [1.615, 6.612, -11.521], [-0.42, 8.117, -11.787], [-0.386, 5.18, -11.683], [-5.795, 6.58, -11.275], [-2.527, 6.566, -11.233], [-6.479, 4.197, -10.264], [-2.218, 9.043, -10.04], [-2.316, 4.127, -10.004], [2.192, 8.776, -9.979], [2.107, 4.381, -9.893], [-0.065, 8.75, -8.492], [-8.596, 4.372, -8.601], [-0.144, 4.297, -8.468], [-4.484, 4.374, -8.468], [-4.366, 8.826, -8.457], [-4.371, 2.19, -6.922], [-4.374, 6.588, -6.967], [-4.366, 10.998, -6.944], [0.014, 2.124, -6.949], [-0.024, 6.534, -6.974], [2.185, 6.555, -5.408], [-2.185, 2.185, -5.408], [-2.185, 6.555, -5.408], [-2.185, 10.925, -5.408], [-6.555, 6.555, -5.408], [2.185, 8.74, -3.863], [-2.185, 4.37, -3.863], [-2.185, 8.74, -3.863], [-6.555, 4.37, -3.863], [2.185, 4.37, -3.863], [-4.37, 8.74, -2.318], [0.0, 0.0, -2.318], [0.0, 4.37, -2.318], [0.0, 8.74, -2.318], [-4.37, 4.37, -2.318], [-4.37, 10.925, -0.772], [0.0, 2.185, -0.772], [0.0, 6.555, -0.772], [-4.37, 2.185, -0.772], [-4.37, 6.555, -0.772], [-2.185, 6.555, 0.772], [-2.185, 10.925, 0.772], [-6.555, 6.555, 0.772], [2.185, 6.555, 0.772], [-2.185, 2.185, 0.772], [-2.185, 8.74, 2.318], [-6.555, 4.37, 2.318], [2.185, 4.37, 2.318], [2.185, 8.74, 2.318], [-2.185, 4.37, 2.318], [0.0, 4.37, 3.863], [0.0, 8.74, 3.863], [-4.37, 4.37, 3.863], [-4.37, 8.74, 3.863], [-4.37, 13.11, 3.863], [0.0, 6.555, 5.408], [-4.37, 2.185, 5.408], [-4.37, 6.555, 5.408], [-4.37, 10.925, 5.408], [0.0, 2.185, 5.408], [-6.553, 6.548, 6.938], [2.204, 6.593, 6.948], [-2.222, 2.093, 6.982], [-2.182, 6.497, 6.934], [-2.172, 10.977, 6.971], [-2.441, 4.331, 8.44], [-2.0, 8.725, 8.459], [-6.445, 8.747, 8.453], [-6.445, 4.399, 8.556], [2.071, 8.661, 8.638], [-0.044, 0.717, 9.801], [-0.033, 4.052, 9.805], [-4.137, 7.871, 9.806], [-4.393, 5.398, 10.029], [-0.024, 7.898, 10.272], [-1.558, 5.95, 10.422], [-6.282, 6.855, 10.877], [-6.895, 4.482, 11.3], [-2.236, 8.701, 11.233], [0.102, 2.392, 11.573], [-4.94, 9.255, 12.388], [-2.619, 2.604, 12.35], [3.701, 8.332, 12.646], [-3.271, 6.112, 12.667], [-0.021, 5.082, 12.658], [-1.931, 11.054, 12.905], [0.191, 8.578, 13.04], [-6.595, 6.231, 13.7], [-2.663, 8.487, 14.074], [-0.571, 1.905, 14.281], [-4.185, 10.87, 14.68], [-2.083, 4.3, 14.514], [-4.736, 4.277, 15.625], [1.873, 6.58, 15.714], [-4.8, 8.099, 15.908], [-2.739, 1.465, 15.997], [-1.786, 6.604, 16.134], [-8.411, 4.419, 16.274], [-1.974, 10.225, 16.375], [0.203, 3.73, 16.326], [-2.431, 3.944, 17.335], [-4.603, 10.427, 17.474], [2.428, 8.281, 17.954], [-4.083, 6.139, 17.83], [-6.74, 6.413, 18.786], [-0.2, 8.496, 18.942], [1.8, 5.55, 19.049], [-4.776, 3.51, 19.013], [-3.853, 8.463, 19.432], [-1.644, 2.049, 19.198], [-4.084, 12.139, 19.689], [-1.769, 5.65, 19.615], [-4.386, 5.772, 20.628], [1.936, 7.748, 20.754]]}}, {"contact_face": "(111)", "contact_strains_percent": [2.0, -3.5], "area_angstrom2": 95.5, "formula": "Al42Bi33Pd23Sb40", "electron_barrier_eV": 1.0, "hole_barrier_eV": 0.57, "interface_energy_J_per_m2": 0.46, "k_mesh": [4, 4, 1], "largest_force_eV_per_angstrom": 0.063, "relaxation_settled": true, "thickest_mixed_layer_angstrom": 0.8, "contact_atoms": 56, "contact_atoms_over_3.6_angstrom_from_the_semiconductors": 32, "structure_from_the_learned_potential": {"lattice_angstrom": [[-8.74, -4.37, 0.0], [4.37, -8.74, 0.0], [3.859, -1.687, 39.628]], "species": ["Pd", "Pd", "Bi", "Bi", "Bi", "Bi", "Bi", "Bi", "Bi", "Bi", "Pd", "Pd", "Pd", "Pd", "Pd", "Al", "Al", "Al", "Al", "Pd", "Sb", "Sb", "Sb", "Sb", "Sb", "Al", "Al", "Al", "Al", "Al", "Sb", "Sb", "Sb", "Sb", "Sb", "Al", "Al", "Al", "Al", "Al", "Sb", "Sb", "Sb", "Sb", "Sb", "Al", "Al", "Al", "Al", "Al", "Sb", "Sb", "Sb", "Sb", "Sb", "Al", "Al", "Al", "Al", "Al", "Sb", "Sb", "Sb", "Sb", "Sb", "Al", "Al", "Al", "Al", "Al", "Sb", "Sb", "Sb", "Sb", "Sb", "Al", "Al", "Al", "Al", "Al", "Sb", "Sb", "Sb", "Sb", "Sb", "Al", "Al", "Al", "Al", "Al", "Sb", "Sb", "Sb", "Sb", "Sb", "Al", "Al", "Al", "Bi", "Pd", "Pd", "Pd", "Pd", "Pd", "Bi", "Bi", "Bi", "Bi", "Bi", "Bi", "Bi", "Bi", "Pd", "Pd", "Pd", "Pd", "Bi", "Bi", "Bi", "Bi", "Bi", "Bi", "Bi", "Bi", "Pd", "Pd", "Pd", "Pd", "Bi", "Bi", "Bi", "Bi", "Bi", "Bi", "Bi", "Bi", "Pd", "Pd"], "cartesian_positions_angstrom": [[-0.502, -6.295, -15.714], [-6.843, -4.012, -15.579], [1.323, -8.123, -14.555], [1.826, -4.34, -14.288], [-5.122, -5.832, -14.227], [-0.639, -10.874, -14.037], [-4.466, -11.177, -14.08], [-2.126, -4.385, -13.989], [-2.377, -8.055, -13.871], [-0.063, -1.494, -13.807], [-0.041, -6.223, -12.986], [-6.701, -4.027, -12.749], [-4.856, -9.27, -12.09], [-6.752, -6.87, -11.988], [-1.842, -2.497, -11.86], [0.035, -4.027, -11.816], [-2.585, -10.483, -11.78], [1.922, -6.576, -11.511], [-1.495, -6.577, -11.145], [-4.494, -11.909, -11.065], [2.07, -9.072, -10.289], [-6.626, -4.763, -10.227], [-2.257, -4.319, -9.973], [-6.535, -8.639, -9.959], [-2.147, -8.768, -9.838], [4.256, -8.743, -8.697], [-4.522, -4.352, -8.559], [0.129, -8.78, -8.463], [-0.062, -4.323, -8.408], [-4.363, -8.703, -8.363], [0.023, -6.565, -6.96], [-0.002, -2.098, -6.964], [-4.382, -10.988, -6.996], [-4.373, -6.481, -6.936], [-0.002, -10.961, -6.948], [-2.185, -2.185, -5.408], [2.185, -6.555, -5.408], [-6.555, -6.555, -5.408], [-2.185, -10.925, -5.408], [-2.185, -6.555, -5.408], [2.185, -8.74, -3.863], [-6.555, -8.74, -3.863], [-6.555, -4.37, -3.863], [-2.185, -8.74, -3.863], [-2.185, -4.37, -3.863], [0.0, -4.37, -2.318], [0.0, 0.0, -2.318], [-4.37, -8.74, -2.318], [-4.37, -4.37, -2.318], [0.0, -8.74, -2.318], [0.0, -2.185, -0.772], [-4.37, -10.925, -0.772], [-4.37, -6.555, -0.772], [0.0, -10.925, -0.772], [0.0, -6.555, -0.772], [2.185, -6.555, 0.772], [-6.555, -6.555, 0.772], [-2.185, -10.925, 0.772], [-2.185, -6.555, 0.772], [-2.185, -2.185, 0.772], [-6.555, -8.74, 2.318], [-6.555, -4.37, 2.318], [-2.185, -8.74, 2.318], [-2.185, -4.37, 2.318], [2.185, -8.74, 2.318], [0.0, 0.0, 3.863], [-4.37, -8.74, 3.863], [-4.37, -4.37, 3.863], [0.0, -8.74, 3.863], [0.0, -4.37, 3.863], [-4.37, -10.925, 5.408], [-4.37, -6.555, 5.408], [0.0, -10.925, 5.408], [0.0, -6.555, 5.408], [0.0, -2.185, 5.408], [-6.558, -6.548, 6.968], [-2.183, -10.95, 6.943], [-2.195, -6.556, 6.956], [-2.178, -2.156, 6.936], [2.184, -6.584, 6.946], [-2.16, -8.769, 8.464], [2.162, -4.399, 8.468], [-2.269, -4.329, 8.476], [2.248, -8.751, 8.542], [-6.567, -4.361, 8.561], [-0.07, -4.393, 9.938], [-4.372, -8.818, 9.971], [0.028, -8.858, 10.005], [-4.391, -4.262, 10.12], [-4.346, -13.021, 10.165], [-4.158, -6.601, 11.432], [-0.003, -6.606, 11.423], [0.178, -2.251, 11.504], [-0.265, -10.863, 11.767], [-4.273, -10.803, 11.806], [2.097, -5.871, 13.005], [-2.131, -7.701, 12.938], [-6.302, -6.385, 13.076], [-2.116, -2.137, 13.366], [-2.252, -10.161, 13.488], [-4.746, -8.339, 13.588], [0.912, -3.811, 13.845], [-0.156, -6.533, 14.111], [-6.38, -4.237, 14.281], [2.041, -8.136, 15.138], [-4.456, -5.886, 15.445], [-0.274, -11.063, 15.572], [-1.349, -4.504, 15.605], [0.711, -1.505, 15.788], [-3.688, -11.189, 15.767], [-6.224, -8.977, 15.921], [-1.745, -8.149, 15.812], [0.484, -6.266, 16.956], [-6.119, -4.004, 17.261], [-6.087, -6.796, 17.627], [0.482, -9.064, 17.424], [-1.916, -2.053, 18.532], [-4.048, -8.559, 18.78], [-3.933, -5.036, 18.817], [2.575, -7.238, 18.724], [-1.195, -10.662, 19.082], [0.913, -4.206, 19.074], [-7.698, -5.054, 19.384], [-1.015, -7.129, 19.23], [0.962, -8.934, 20.264], [-5.589, -6.766, 20.399], [-5.775, -9.625, 20.765], [-3.491, -2.995, 20.756], [-1.49, -4.733, 21.897], [-3.746, -11.29, 21.859], [-3.533, -7.772, 22.144], [-1.357, -1.245, 21.97], [-5.109, -4.725, 22.242], [1.318, -6.95, 22.272], [1.543, -3.405, 22.502], [-0.61, -9.904, 22.493], [-2.999, -2.867, 23.612], [-5.218, -9.441, 23.642]]}, "structure_relaxed_in_r2scan": {"lattice_angstrom": [[-8.74, -4.37, 0.0], [4.37, -8.74, 0.0], [3.976, -1.61, 39.553]], "species": ["Pd", "Pd", "Bi", "Bi", "Bi", "Bi", "Bi", "Bi", "Bi", "Bi", "Pd", "Pd", "Pd", "Pd", "Pd", "Al", "Al", "Al", "Al", "Pd", "Sb", "Sb", "Sb", "Sb", "Sb", "Al", "Al", "Al", "Al", "Al", "Sb", "Sb", "Sb", "Sb", "Sb", "Al", "Al", "Al", "Al", "Al", "Sb", "Sb", "Sb", "Sb", "Sb", "Al", "Al", "Al", "Al", "Al", "Sb", "Sb", "Sb", "Sb", "Sb", "Al", "Al", "Al", "Al", "Al", "Sb", "Sb", "Sb", "Sb", "Sb", "Al", "Al", "Al", "Al", "Al", "Sb", "Sb", "Sb", "Sb", "Sb", "Al", "Al", "Al", "Al", "Al", "Sb", "Sb", "Sb", "Sb", "Sb", "Al", "Al", "Al", "Al", "Al", "Sb", "Sb", "Sb", "Sb", "Sb", "Al", "Al", "Al", "Bi", "Pd", "Pd", "Pd", "Pd", "Pd", "Bi", "Bi", "Bi", "Bi", "Bi", "Bi", "Bi", "Bi", "Pd", "Pd", "Pd", "Pd", "Bi", "Bi", "Bi", "Bi", "Bi", "Bi", "Bi", "Bi", "Pd", "Pd", "Pd", "Pd", "Bi", "Bi", "Bi", "Bi", "Bi", "Bi", "Bi", "Bi", "Pd", "Pd"], "cartesian_positions_angstrom": [[-0.623, -6.39, -15.699], [-6.924, -4.104, -15.542], [1.376, -8.094, -14.631], [1.841, -4.275, -14.258], [-5.096, -5.841, -14.204], [-0.687, -10.912, -14.093], [-4.448, -11.16, -14.05], [-2.094, -4.401, -13.929], [-2.352, -8.109, -13.928], [-0.099, -1.495, -13.892], [0.006, -6.229, -12.993], [-6.705, -4.053, -12.71], [-4.816, -9.241, -12.084], [-6.75, -6.828, -11.963], [-1.778, -2.484, -11.816], [0.077, -4.04, -11.845], [-2.572, -10.508, -11.779], [1.943, -6.563, -11.511], [-1.503, -6.566, -11.186], [-4.503, -11.916, -11.026], [2.084, -9.072, -10.292], [-6.618, -4.763, -10.193], [-2.244, -4.324, -9.977], [-6.511, -8.626, -9.962], [-2.13, -8.757, -9.854], [4.254, -8.731, -8.684], [-4.506, -4.337, -8.55], [0.151, -8.768, -8.463], [-0.046, -4.323, -8.421], [-4.341, -8.693, -8.375], [0.021, -6.557, -6.954], [-0.004, -2.097, -6.964], [-4.383, -10.972, -6.984], [-4.373, -6.479, -6.931], [-0.006, -10.943, -6.943], [-2.185, -2.185, -5.408], [2.185, -6.555, -5.408], [-6.555, -6.555, -5.408], [-2.185, -10.925, -5.408], [-2.185, -6.555, -5.408], [2.185, -8.74, -3.863], [-6.555, -8.74, -3.863], [-6.555, -4.37, -3.863], [-2.185, -8.74, -3.863], [-2.185, -4.37, -3.863], [0.0, -4.37, -2.318], [0.0, 0.0, -2.318], [-4.37, -8.74, -2.318], [-4.37, -4.37, -2.318], [0.0, -8.74, -2.318], [0.0, -2.185, -0.772], [-4.37, -10.925, -0.772], [-4.37, -6.555, -0.772], [0.0, -10.925, -0.772], [0.0, -6.555, -0.772], [2.185, -6.555, 0.772], [-6.555, -6.555, 0.772], [-2.185, -10.925, 0.772], [-2.185, -6.555, 0.772], [-2.185, -2.185, 0.772], [-6.555, -8.74, 2.318], [-6.555, -4.37, 2.318], [-2.185, -8.74, 2.318], [-2.185, -4.37, 2.318], [2.185, -8.74, 2.318], [0.0, 0.0, 3.863], [-4.37, -8.74, 3.863], [-4.37, -4.37, 3.863], [0.0, -8.74, 3.863], [0.0, -4.37, 3.863], [-4.37, -10.925, 5.408], [-4.37, -6.555, 5.408], [0.0, -10.925, 5.408], [0.0, -6.555, 5.408], [0.0, -2.185, 5.408], [-6.559, -6.536, 6.969], [-2.179, -10.936, 6.948], [-2.193, -6.547, 6.963], [-2.176, -2.148, 6.95], [2.183, -6.574, 6.955], [-2.155, -8.758, 8.469], [2.158, -4.381, 8.461], [-2.272, -4.321, 8.479], [2.238, -8.736, 8.554], [-6.562, -4.347, 8.554], [-0.071, -4.366, 9.948], [-4.376, -8.793, 9.968], [0.025, -8.849, 10.051], [-4.398, -4.243, 10.14], [-4.337, -13.005, 10.171], [-4.168, -6.588, 11.447], [0.01, -6.565, 11.445], [0.173, -2.226, 11.512], [-0.293, -10.865, 11.817], [-4.274, -10.776, 11.784], [2.105, -5.927, 13.043], [-2.12, -7.664, 12.905], [-6.328, -6.421, 13.077], [-2.117, -2.092, 13.404], [-2.302, -10.116, 13.507], [-4.803, -8.426, 13.542], [0.903, -3.846, 13.879], [-0.209, -6.509, 14.154], [-6.377, -4.243, 14.24], [2.034, -8.104, 15.164], [-4.486, -5.884, 15.463], [-0.299, -11.061, 15.601], [-1.374, -4.469, 15.682], [0.7, -1.504, 15.801], [-3.684, -11.24, 15.782], [-6.21, -8.989, 15.931], [-1.808, -8.177, 15.78], [0.476, -6.234, 16.97], [-6.126, -4.038, 17.248], [-6.104, -6.816, 17.639], [0.429, -9.052, 17.419], [-1.919, -2.02, 18.491], [-4.04, -8.565, 18.728], [-3.943, -5.036, 18.793], [2.541, -7.2, 18.753], [-1.178, -10.707, 19.064], [0.932, -4.222, 19.079], [-7.681, -5.074, 19.422], [-1.072, -7.159, 19.22], [0.926, -8.936, 20.22], [-5.571, -6.784, 20.387], [-5.724, -9.628, 20.762], [-3.472, -2.999, 20.727], [-1.493, -4.743, 21.812], [-3.688, -11.33, 21.832], [-3.484, -7.776, 22.085], [-1.386, -1.255, 21.906], [-5.111, -4.737, 22.188], [1.345, -6.972, 22.197], [1.569, -3.445, 22.488], [-0.656, -9.934, 22.45], [-2.991, -2.891, 23.542], [-5.142, -9.474, 23.582]]}}, {"contact_face": "(001)", "contact_strains_percent": [-4.0, -4.3], "area_angstrom2": 76.4, "formula": "Al33Bi36Pd21Sb32", "electron_barrier_eV": 1.11, "hole_barrier_eV": 0.46, "interface_energy_J_per_m2": 0.53, "rough_electron_barriers_at_the_semiconductors_upper_and_lower_faces_from_the_field_in_its_middle_eV": [1.16, 1.05], "depth_of_the_deepest_atom_whose_bonding_differs_from_the_bulks_angstrom": 4.7, "k_mesh": [4, 4, 1], "largest_force_eV_per_angstrom": 0.118, "relaxation_settled": true, "thickest_mixed_layer_angstrom": 1.9, "contact_atoms": 57, "contact_atoms_over_3.6_angstrom_from_the_semiconductors": 39, "structure_from_the_learned_potential": {"lattice_angstrom": [[8.74, 0.0, 0.0], [0.0, 8.74, 0.0], [0.849, 3.393, 43.313]], "species": ["Bi", "Bi", "Bi", "Pd", "Pd", "Pd", "Bi", "Pd", "Pd", "Bi", "Pd", "Bi", "Bi", "Bi", "Bi", "Al", "Al", "Pd", "Al", "Sb", "Sb", "Sb", "Sb", "Pd", "Al", "Al", "Al", "Al", "Sb", "Sb", "Sb", "Sb", "Al", "Al", "Al", "Al", "Sb", "Sb", "Sb", "Sb", "Al", "Al", "Al", "Al", "Sb", "Sb", "Sb", "Sb", "Al", "Al", "Al", "Al", "Sb", "Sb", "Sb", "Sb", "Al", "Al", "Al", "Al", "Sb", "Sb", "Sb", "Sb", "Al", "Al", "Al", "Al", "Sb", "Sb", "Sb", "Sb", "Al", "Al", "Al", "Al", "Sb", "Sb", "Sb", "Sb", "Al", "Al", "Pd", "Bi", "Bi", "Pd", "Bi", "Bi", "Bi", "Bi", "Pd", "Pd", "Pd", "Pd", "Pd", "Bi", "Bi", "Bi", "Bi", "Bi", "Bi", "Bi", "Bi", "Bi", "Bi", "Bi", "Bi", "Pd", "Pd", "Pd", "Pd", "Pd", "Pd", "Bi", "Bi", "Bi", "Bi", "Bi", "Bi", "Bi", "Bi", "Bi"], "cartesian_positions_angstrom": [[1.04, 3.374, -16.016], [6.824, 6.44, -16.267], [4.07, 0.466, -16.04], [0.832, 6.198, -15.869], [3.831, 3.255, -15.791], [6.916, 0.454, -15.961], [5.513, 4.632, -13.905], [5.439, 1.755, -13.887], [2.837, 5.232, -13.753], [1.951, 7.88, -13.913], [7.863, 7.462, -13.728], [8.217, 1.528, -13.613], [0.116, 4.891, -13.314], [2.919, 2.489, -13.012], [5.392, 8.003, -12.69], [6.14, 2.435, -11.594], [2.553, 6.181, -11.442], [4.278, 4.306, -11.299], [7.928, 6.954, -11.236], [2.328, 0.062, -10.296], [6.67, 4.716, -10.154], [6.453, 0.321, -9.968], [2.034, 3.833, -9.916], [0.969, 6.433, -9.566], [0.105, -0.003, -8.722], [4.334, 4.39, -8.605], [4.278, 8.755, -8.446], [8.619, 4.374, -8.35], [4.361, 6.534, -6.978], [4.39, 2.233, -6.962], [-0.002, 6.65, -6.913], [-0.0, 2.103, -6.978], [6.555, 2.185, -5.408], [6.555, 6.555, -5.408], [2.185, 2.185, -5.408], [2.185, 6.555, -5.408], [6.555, 4.37, -3.863], [6.555, 0.0, -3.863], [2.185, 4.37, -3.863], [2.185, 0.0, -3.863], [0.0, 0.0, -2.318], [0.0, 4.37, -2.318], [4.37, 0.0, -2.318], [4.37, 4.37, -2.318], [0.0, 2.185, -0.772], [0.0, 6.555, -0.772], [4.37, 2.185, -0.772], [4.37, 6.555, -0.772], [2.185, 6.555, 0.772], [2.185, 2.185, 0.772], [6.555, 6.555, 0.772], [6.555, 2.185, 0.772], [2.185, 0.0, 2.318], [2.185, 4.37, 2.318], [6.555, 0.0, 2.318], [6.555, 4.37, 2.318], [4.37, 4.37, 3.863], [4.37, 0.0, 3.863], [0.0, 4.37, 3.863], [0.0, 0.0, 3.863], [4.37, 6.555, 5.408], [4.37, 2.185, 5.408], [0.0, 6.555, 5.408], [0.0, 2.185, 5.408], [6.555, 2.217, 6.959], [6.56, 6.504, 6.95], [2.182, 2.227, 6.953], [2.178, 6.531, 6.945], [6.576, 8.724, 8.409], [2.172, 0.004, 8.416], [2.163, 4.385, 8.577], [6.572, 4.366, 8.603], [4.38, 8.664, 9.884], [8.735, 8.689, 9.953], [4.356, 4.44, 10.127], [0.009, 4.38, 10.212], [4.284, 2.074, 11.44], [0.12, 2.042, 11.609], [4.285, 6.676, 11.654], [0.078, 6.657, 11.676], [6.543, 7.307, 12.952], [2.308, 1.121, 13.038], [2.18, 7.305, 13.188], [6.488, 1.833, 13.396], [2.914, 4.159, 14.201], [6.494, 8.426, 15.17], [0.22, 3.031, 15.514], [0.499, 8.342, 15.153], [3.837, 7.76, 15.378], [6.781, 5.525, 15.276], [2.624, 1.59, 15.513], [1.003, 5.674, 15.522], [4.704, 0.837, 17.401], [7.864, 6.883, 17.5], [1.839, 3.899, 17.644], [4.487, 3.58, 16.801], [7.416, 0.973, 17.703], [2.189, 1.285, 18.573], [5.286, 7.019, 18.616], [7.963, 4.273, 18.643], [1.966, 6.684, 17.927], [8.173, 7.226, 20.408], [2.283, 4.202, 20.448], [5.121, 1.32, 20.239], [5.602, 4.704, 21.334], [8.501, 1.785, 21.343], [2.752, 7.55, 21.432], [2.578, 1.598, 21.452], [5.548, 7.543, 21.397], [8.435, 4.614, 21.438], [6.935, 6.057, 23.482], [1.152, 3.112, 23.454], [4.05, 8.902, 23.571], [3.983, 2.964, 23.548], [6.833, 8.869, 23.57], [1.016, 5.934, 23.601], [1.435, 0.515, 24.512], [4.378, 6.314, 24.612], [7.295, 3.456, 24.486], [7.294, 6.399, 26.321], [1.559, 3.452, 26.239], [4.31, 0.498, 26.472]]}, "structure_relaxed_in_r2scan": {"lattice_angstrom": [[8.74, 0.0, 0.0], [0.0, 8.74, 0.0], [0.805, 3.301, 43.211]], "species": ["Bi", "Bi", "Bi", "Pd", "Pd", "Pd", "Bi", "Pd", "Pd", "Bi", "Pd", "Bi", "Bi", "Bi", "Bi", "Al", "Al", "Pd", "Al", "Sb", "Sb", "Sb", "Sb", "Pd", "Al", "Al", "Al", "Al", "Sb", "Sb", "Sb", "Sb", "Al", "Al", "Al", "Al", "Sb", "Sb", "Sb", "Sb", "Al", "Al", "Al", "Al", "Sb", "Sb", "Sb", "Sb", "Al", "Al", "Al", "Al", "Sb", "Sb", "Sb", "Sb", "Al", "Al", "Al", "Al", "Sb", "Sb", "Sb", "Sb", "Al", "Al", "Al", "Al", "Sb", "Sb", "Sb", "Sb", "Al", "Al", "Al", "Al", "Sb", "Sb", "Sb", "Sb", "Al", "Al", "Pd", "Bi", "Bi", "Pd", "Bi", "Bi", "Bi", "Bi", "Pd", "Pd", "Pd", "Pd", "Pd", "Bi", "Bi", "Bi", "Bi", "Bi", "Bi", "Bi", "Bi", "Bi", "Bi", "Bi", "Bi", "Pd", "Pd", "Pd", "Pd", "Pd", "Pd", "Bi", "Bi", "Bi", "Bi", "Bi", "Bi", "Bi", "Bi", "Bi"], "cartesian_positions_angstrom": [[0.96, 3.372, -16.039], [6.874, 6.343, -16.3], [3.948, 0.538, -16.145], [0.885, 6.192, -15.84], [3.753, 3.325, -15.791], [6.754, 0.328, -15.877], [5.471, 4.775, -13.869], [5.512, 1.995, -13.96], [2.769, 5.208, -13.756], [2.116, 7.907, -13.89], [8.066, 7.569, -13.808], [8.244, 1.615, -13.59], [0.057, 4.957, -13.272], [2.963, 2.514, -12.945], [5.42, 8.056, -13.301], [6.121, 2.422, -11.577], [2.509, 6.116, -11.409], [4.298, 4.329, -11.199], [7.826, 7.048, -11.339], [2.265, -0.011, -10.293], [6.728, 4.713, -10.158], [6.479, 0.272, -10.004], [1.995, 3.739, -9.917], [0.823, 6.385, -9.636], [0.079, 0.032, -8.685], [4.324, 4.37, -8.607], [4.273, 8.695, -8.49], [8.628, 4.351, -8.304], [4.362, 6.51, -6.971], [4.389, 2.194, -6.992], [-0.001, 6.659, -6.925], [0.007, 2.103, -6.93], [6.555, 2.185, -5.408], [6.555, 6.555, -5.408], [2.185, 2.185, -5.408], [2.185, 6.555, -5.408], [6.555, 4.37, -3.863], [6.555, 0.0, -3.863], [2.185, 4.37, -3.863], [2.185, 0.0, -3.863], [0.0, 0.0, -2.318], [0.0, 4.37, -2.318], [4.37, 0.0, -2.318], [4.37, 4.37, -2.318], [0.0, 2.185, -0.772], [0.0, 6.555, -0.772], [4.37, 2.185, -0.772], [4.37, 6.555, -0.772], [2.185, 6.555, 0.772], [2.185, 2.185, 0.772], [6.555, 6.555, 0.772], [6.555, 2.185, 0.772], [2.185, 0.0, 2.318], [2.185, 4.37, 2.318], [6.555, 0.0, 2.318], [6.555, 4.37, 2.318], [4.37, 4.37, 3.863], [4.37, 0.0, 3.863], [0.0, 4.37, 3.863], [0.0, 0.0, 3.863], [4.37, 6.555, 5.408], [4.37, 2.185, 5.408], [0.0, 6.555, 5.408], [0.0, 2.185, 5.408], [6.556, 2.209, 6.966], [6.563, 6.508, 6.964], [2.183, 2.208, 6.959], [2.177, 6.521, 6.957], [6.574, 8.724, 8.433], [2.162, -0.007, 8.434], [2.163, 4.363, 8.58], [6.572, 4.357, 8.608], [4.372, 8.665, 9.906], [8.734, 8.696, 9.991], [4.353, 4.44, 10.141], [0.013, 4.365, 10.226], [4.273, 2.071, 11.472], [0.101, 2.037, 11.678], [4.242, 6.667, 11.657], [0.061, 6.643, 11.676], [6.519, 7.241, 12.94], [2.33, 1.189, 13.137], [2.146, 7.35, 13.2], [6.436, 1.865, 13.474], [3.087, 4.409, 14.636], [6.486, 8.347, 15.116], [0.25, 2.955, 15.523], [0.496, 8.352, 15.178], [3.81, 7.976, 15.345], [6.717, 5.464, 15.273], [2.748, 1.793, 15.542], [0.817, 5.645, 15.579], [4.828, 0.886, 17.452], [7.807, 6.936, 17.436], [1.969, 3.938, 17.562], [4.722, 3.651, 17.244], [7.539, 1.008, 17.865], [2.216, 1.321, 18.523], [5.266, 7.016, 18.568], [8.056, 4.326, 18.604], [1.923, 6.74, 17.867], [8.125, 7.207, 20.444], [2.337, 4.208, 20.433], [5.12, 1.317, 20.352], [5.6, 4.616, 21.275], [8.451, 1.769, 21.274], [2.664, 7.531, 21.331], [2.521, 1.581, 21.408], [5.464, 7.453, 21.38], [8.43, 4.578, 21.418], [6.99, 6.076, 23.441], [1.177, 3.138, 23.408], [4.074, 8.965, 23.449], [3.979, 3.023, 23.514], [6.87, 8.875, 23.516], [1.064, 5.946, 23.562], [1.46, 0.511, 24.425], [4.385, 6.37, 24.45], [7.279, 3.44, 24.359], [7.235, 6.254, 26.378], [1.397, 3.372, 26.237], [4.309, 0.48, 26.386]]}}, {"contact_face": "(001)", "contact_strains_percent": [1.9, 1.6], "area_angstrom2": 114.6, "formula": "Al49Bi46Pd26Sb48", "electron_barrier_eV": 0.99, "hole_barrier_eV": 0.58, "interface_energy_J_per_m2": 0.7, "k_mesh": [4, 2, 1], "largest_force_eV_per_angstrom": 0.044, "relaxation_settled": true, "thickest_mixed_layer_angstrom": 2.9, "contact_atoms": 72, "contact_atoms_over_3.6_angstrom_from_the_semiconductors": 41, "structure_from_the_learned_potential": {"lattice_angstrom": [[8.74, 0.0, 0.0], [0.0, 13.11, 0.0], [3.612, 1.196, 41.313]], "species": ["Bi", "Bi", "Bi", "Bi", "Pd", "Pd", "Pd", "Pd", "Pd", "Pd", "Pd", "Bi", "Al", "Bi", "Bi", "Pd", "Bi", "Bi", "Bi", "Bi", "Bi", "Pd", "Al", "Al", "Al", "Sb", "Sb", "Sb", "Sb", "Sb", "Sb", "Al", "Al", "Al", "Al", "Al", "Al", "Sb", "Sb", "Sb", "Sb", "Sb", "Sb", "Al", "Al", "Al", "Al", "Al", "Al", "Sb", "Sb", "Sb", "Sb", "Sb", "Sb", "Al", "Al", "Al", "Al", "Al", "Al", "Sb", "Sb", "Sb", "Sb", "Sb", "Sb", "Al", "Al", "Al", "Al", "Al", "Al", "Sb", "Sb", "Sb", "Sb", "Sb", "Sb", "Al", "Al", "Al", "Al", "Al", "Al", "Sb", "Sb", "Sb", "Sb", "Sb", "Sb", "Al", "Al", "Al", "Al", "Al", "Al", "Sb", "Sb", "Sb", "Sb", "Sb", "Sb", "Al", "Al", "Al", "Al", "Al", "Al", "Sb", "Sb", "Sb", "Sb", "Sb", "Sb", "Pd", "Al", "Bi", "Bi", "Bi", "Al", "Pd", "Pd", "Pd", "Pd", "Bi", "Bi", "Al", "Bi", "Pd", "Pd", "Pd", "Bi", "Bi", "Bi", "Bi", "Pd", "Bi", "Bi", "Bi", "Bi", "Bi", "Bi", "Bi", "Bi", "Bi", "Bi", "Bi", "Bi", "Pd", "Pd", "Pd", "Pd", "Pd", "Pd", "Pd", "Pd", "Bi", "Bi", "Bi", "Bi", "Bi", "Bi", "Bi", "Bi", "Bi", "Bi", "Bi", "Bi"], "cartesian_positions_angstrom": [[7.996, 6.617, -16.1], [3.079, 6.262, -15.829], [5.972, 12.728, -16.025], [1.61, 12.56, -16.23], [8.118, 10.865, -15.997], [3.859, 10.811, -15.891], [7.005, 4.159, -15.065], [0.959, 4.422, -15.767], [2.806, 4.436, -13.667], [1.654, 10.542, -14.061], [6.146, 10.599, -14.012], [5.434, 5.702, -13.386], [8.755, 4.721, -13.369], [3.971, 12.2, -13.278], [5.304, 2.473, -13.697], [8.419, 2.251, -13.5], [8.352, 12.397, -13.442], [8.193, 8.659, -13.676], [3.942, 8.868, -13.792], [1.952, 2.299, -11.944], [1.831, 6.485, -11.793], [7.718, 6.443, -11.807], [1.899, 10.846, -11.658], [6.431, 10.843, -11.615], [7.12, 2.199, -11.467], [6.721, 4.499, -10.178], [6.627, 8.556, -10.221], [2.057, -0.111, -10.037], [2.166, 8.848, -9.924], [2.159, 4.346, -9.825], [6.502, 13.08, -10.09], [4.528, 4.386, -8.57], [4.484, 8.729, -8.572], [4.305, 0.008, -8.539], [8.648, 13.072, -8.471], [8.652, 8.778, -8.496], [8.672, 4.388, -8.377], [4.38, 2.2, -6.997], [4.383, 6.553, -6.99], [4.387, 10.922, -6.994], [-0.012, 2.152, -6.939], [-0.003, 6.608, -6.927], [-0.012, 10.921, -6.922], [6.555, 10.925, -5.408], [6.555, 2.185, -5.408], [6.555, 6.555, -5.408], [2.185, 10.925, -5.408], [2.185, 2.185, -5.408], [2.185, 6.555, -5.408], [6.555, 0.0, -3.863], [6.555, 4.37, -3.863], [6.555, 8.74, -3.863], [2.185, 0.0, -3.863], [2.185, 4.37, -3.863], [2.185, 8.74, -3.863], [0.0, 8.74, -2.318], [0.0, 13.11, -2.318], [0.0, 4.37, -2.318], [4.37, 8.74, -2.318], [4.37, 13.11, -2.318], [4.37, 4.37, -2.318], [0.0, 10.925, -0.772], [0.0, 2.185, -0.772], [0.0, 6.555, -0.772], [4.37, 10.925, -0.772], [4.37, 2.185, -0.772], [4.37, 6.555, -0.772], [2.185, 6.555, 0.772], [2.185, 10.925, 0.772], [2.185, 2.185, 0.772], [6.555, 6.555, 0.772], [6.555, 10.925, 0.772], [6.555, 2.185, 0.772], [2.185, 8.74, 2.318], [2.185, 0.0, 2.318], [2.185, 4.37, 2.318], [6.555, 8.74, 2.318], [6.555, 0.0, 2.318], [6.555, 4.37, 2.318], [4.37, 4.37, 3.863], [4.37, 8.74, 3.863], [4.37, 13.11, 3.863], [0.0, 4.37, 3.863], [0.0, 8.74, 3.863], [0.0, 13.11, 3.863], [4.37, 6.555, 5.408], [4.37, 10.925, 5.408], [4.37, 2.185, 5.408], [0.0, 6.555, 5.408], [0.0, 10.925, 5.408], [0.0, 2.185, 5.408], [6.56, 2.186, 7.017], [6.554, 6.555, 6.995], [6.559, 10.921, 6.996], [2.188, 2.153, 6.897], [2.181, 6.626, 6.897], [2.174, 10.886, 6.887], [2.224, 4.395, 8.303], [2.214, 13.052, 8.39], [2.073, 8.77, 8.474], [6.525, 8.737, 8.595], [6.6, 13.095, 8.635], [6.584, 4.38, 8.635], [4.235, 8.82, 10.034], [4.309, 13.023, 10.051], [0.184, 4.398, 9.995], [4.263, 4.434, 10.006], [0.15, 12.992, 10.089], [8.711, 8.678, 10.198], [3.681, 6.625, 11.514], [3.751, 2.192, 11.39], [0.745, 2.165, 11.408], [3.875, 10.932, 11.742], [0.743, 6.4, 11.684], [0.71, 10.896, 11.749], [8.098, 8.516, 12.677], [5.674, 8.897, 12.896], [6.687, 0.517, 13.464], [6.728, 4.035, 13.448], [2.295, 4.271, 13.894], [7.682, 10.625, 13.858], [4.398, 7.088, 13.987], [5.198, 11.066, 14.154], [4.471, 2.303, 13.918], [0.195, 2.321, 13.978], [2.33, 0.309, 13.992], [7.042, 6.908, 14.907], [4.444, 9.077, 15.507], [1.949, 7.009, 15.579], [0.027, 9.077, 15.576], [6.752, 2.402, 15.838], [2.344, 2.294, 16.025], [2.22, 10.754, 16.024], [4.575, 4.036, 16.425], [6.854, 10.808, 16.672], [0.207, 4.14, 16.629], [4.468, 6.901, 16.732], [8.798, 0.535, 16.283], [4.718, 0.409, 16.158], [2.731, 5.83, 19.056], [2.854, 2.187, 18.839], [4.971, 9.022, 18.57], [7.082, 2.379, 18.82], [0.462, 9.106, 18.539], [6.525, 6.104, 18.382], [2.074, 6.797, 21.988], [4.909, 12.492, 19.551], [8.098, 5.704, 20.951], [0.574, 12.608, 19.454], [2.644, 10.844, 18.794], [4.906, 4.065, 19.394], [7.177, 10.728, 19.61], [0.737, 3.844, 19.42], [2.953, 4.077, 21.501], [5.404, 11.07, 21.928], [7.257, 3.734, 22.836], [0.788, 10.895, 21.614], [3.185, 9.59, 21.221], [5.168, 2.281, 21.665], [7.397, 9.071, 21.825], [0.701, 2.347, 21.814], [2.962, 12.596, 22.551], [5.068, 5.513, 22.676], [7.563, 12.645, 22.634], [0.081, 5.566, 24.199], [2.99, 3.512, 24.429], [5.215, 10.336, 24.617], [6.41, 3.578, 25.524], [0.83, 10.394, 24.432]]}, "structure_relaxed_in_r2scan": {"lattice_angstrom": [[8.74, 0.0, 0.0], [0.0, 13.11, 0.0], [3.556, 1.165, 41.326]], "species": ["Bi", "Bi", "Bi", "Bi", "Pd", "Pd", "Pd", "Pd", "Pd", "Pd", "Pd", "Bi", "Al", "Bi", "Bi", "Pd", "Bi", "Bi", "Bi", "Bi", "Bi", "Pd", "Al", "Al", "Al", "Sb", "Sb", "Sb", "Sb", "Sb", "Sb", "Al", "Al", "Al", "Al", "Al", "Al", "Sb", "Sb", "Sb", "Sb", "Sb", "Sb", "Al", "Al", "Al", "Al", "Al", "Al", "Sb", "Sb", "Sb", "Sb", "Sb", "Sb", "Al", "Al", "Al", "Al", "Al", "Al", "Sb", "Sb", "Sb", "Sb", "Sb", "Sb", "Al", "Al", "Al", "Al", "Al", "Al", "Sb", "Sb", "Sb", "Sb", "Sb", "Sb", "Al", "Al", "Al", "Al", "Al", "Al", "Sb", "Sb", "Sb", "Sb", "Sb", "Sb", "Al", "Al", "Al", "Al", "Al", "Al", "Sb", "Sb", "Sb", "Sb", "Sb", "Sb", "Al", "Al", "Al", "Al", "Al", "Al", "Sb", "Sb", "Sb", "Sb", "Sb", "Sb", "Pd", "Al", "Bi", "Bi", "Bi", "Al", "Pd", "Pd", "Pd", "Pd", "Bi", "Bi", "Al", "Bi", "Pd", "Pd", "Pd", "Bi", "Bi", "Bi", "Bi", "Pd", "Bi", "Bi", "Bi", "Bi", "Bi", "Bi", "Bi", "Bi", "Bi", "Bi", "Bi", "Bi", "Pd", "Pd", "Pd", "Pd", "Pd", "Pd", "Pd", "Pd", "Bi", "Bi", "Bi", "Bi", "Bi", "Bi", "Bi", "Bi", "Bi", "Bi", "Bi", "Bi"], "cartesian_positions_angstrom": [[8.007, 6.602, -16.085], [3.108, 6.228, -15.778], [5.982, 12.728, -16.086], [1.636, 12.507, -16.306], [8.11, 10.868, -15.994], [3.911, 10.792, -15.862], [6.994, 4.151, -15.036], [0.955, 4.385, -15.677], [2.904, 4.35, -13.677], [1.614, 10.505, -14.079], [6.141, 10.674, -13.973], [5.42, 5.717, -13.384], [8.722, 4.724, -13.333], [3.903, 12.227, -13.336], [5.321, 2.417, -13.694], [8.434, 2.26, -13.447], [8.377, 12.406, -13.445], [8.15, 8.668, -13.678], [3.97, 8.888, -13.77], [1.957, 2.242, -11.94], [1.849, 6.502, -11.851], [7.72, 6.485, -11.798], [1.894, 10.857, -11.669], [6.463, 10.874, -11.587], [7.089, 2.229, -11.46], [6.703, 4.522, -10.172], [6.646, 8.567, -10.218], [2.066, -0.118, -10.012], [2.179, 8.844, -9.938], [2.174, 4.349, -9.873], [6.496, 13.103, -10.062], [4.529, 4.395, -8.572], [4.501, 8.726, -8.575], [4.312, 0.006, -8.506], [8.642, 13.079, -8.457], [8.673, 8.767, -8.498], [8.684, 4.389, -8.415], [4.375, 2.212, -6.985], [4.378, 6.559, -6.984], [4.384, 10.908, -6.983], [-0.012, 2.17, -6.939], [-0.0, 6.592, -6.928], [-0.013, 10.916, -6.919], [6.555, 10.925, -5.408], [6.555, 2.185, -5.408], [6.555, 6.555, -5.408], [2.185, 10.925, -5.408], [2.185, 2.185, -5.408], [2.185, 6.555, -5.408], [6.555, 0.0, -3.863], [6.555, 4.37, -3.863], [6.555, 8.74, -3.863], [2.185, 0.0, -3.863], [2.185, 4.37, -3.863], [2.185, 8.74, -3.863], [0.0, 8.74, -2.318], [0.0, 13.11, -2.318], [0.0, 4.37, -2.318], [4.37, 8.74, -2.318], [4.37, 13.11, -2.318], [4.37, 4.37, -2.318], [0.0, 10.925, -0.772], [0.0, 2.185, -0.772], [0.0, 6.555, -0.772], [4.37, 10.925, -0.772], [4.37, 2.185, -0.772], [4.37, 6.555, -0.772], [2.185, 6.555, 0.772], [2.185, 10.925, 0.772], [2.185, 2.185, 0.772], [6.555, 6.555, 0.772], [6.555, 10.925, 0.772], [6.555, 2.185, 0.772], [2.185, 8.74, 2.318], [2.185, 0.0, 2.318], [2.185, 4.37, 2.318], [6.555, 8.74, 2.318], [6.555, 0.0, 2.318], [6.555, 4.37, 2.318], [4.37, 4.37, 3.863], [4.37, 8.74, 3.863], [4.37, 13.11, 3.863], [0.0, 4.37, 3.863], [0.0, 8.74, 3.863], [0.0, 13.11, 3.863], [4.37, 6.555, 5.408], [4.37, 10.925, 5.408], [4.37, 2.185, 5.408], [0.0, 6.555, 5.408], [0.0, 10.925, 5.408], [0.0, 2.185, 5.408], [6.561, 2.188, 7.013], [6.556, 6.564, 6.991], [6.562, 10.917, 6.994], [2.189, 2.155, 6.918], [2.184, 6.619, 6.91], [2.177, 10.896, 6.903], [2.215, 4.398, 8.336], [2.218, 13.055, 8.417], [2.093, 8.772, 8.483], [6.541, 8.738, 8.584], [6.606, 13.099, 8.607], [6.584, 4.388, 8.611], [4.262, 8.811, 10.038], [4.338, 12.995, 10.052], [0.158, 4.42, 10.013], [4.279, 4.464, 10.016], [0.132, 12.98, 10.089], [8.725, 8.689, 10.188], [3.684, 6.635, 11.538], [3.768, 2.189, 11.388], [0.785, 2.168, 11.412], [3.881, 10.917, 11.75], [0.719, 6.411, 11.72], [0.657, 10.902, 11.774], [8.104, 8.562, 12.644], [5.646, 8.881, 12.95], [6.722, 0.431, 13.484], [6.817, 3.99, 13.455], [2.336, 4.287, 13.879], [7.624, 10.6, 13.923], [4.403, 7.008, 14.029], [5.152, 11.05, 14.195], [4.521, 2.296, 13.895], [0.252, 2.222, 13.976], [2.436, 0.23, 13.949], [7.086, 6.918, 14.781], [4.438, 9.041, 15.516], [1.951, 6.956, 15.701], [0.014, 9.052, 15.604], [6.758, 2.35, 15.768], [2.421, 2.233, 15.958], [2.204, 10.74, 16.009], [4.603, 4.023, 16.387], [6.9, 10.824, 16.776], [0.254, 4.022, 16.589], [4.483, 6.89, 16.796], [8.828, 0.531, 16.313], [4.728, 0.387, 16.2], [2.649, 5.942, 18.955], [2.763, 2.328, 18.813], [5.055, 9.004, 18.596], [7.042, 2.414, 18.763], [0.472, 9.132, 18.617], [6.745, 6.079, 18.203], [1.988, 6.737, 22.052], [4.988, 12.49, 19.632], [7.906, 5.872, 20.984], [0.693, 12.571, 19.47], [2.743, 10.817, 18.753], [4.885, 4.175, 19.257], [7.237, 10.748, 19.769], [0.656, 3.976, 19.468], [2.926, 4.121, 21.466], [5.388, 11.117, 22.029], [7.194, 3.757, 22.747], [0.801, 10.79, 21.613], [3.267, 9.54, 21.197], [5.093, 2.334, 21.552], [7.359, 9.063, 21.972], [0.642, 2.408, 21.787], [2.873, 12.538, 22.565], [4.987, 5.522, 22.777], [7.637, 12.649, 22.665], [0.036, 5.513, 24.218], [2.925, 3.476, 24.498], [5.174, 10.26, 24.685], [6.37, 3.552, 25.422], [0.798, 10.316, 24.439]]}}], "notes_on_the_results": {"notes": ["in 2 of its 4 cells the two crystals have mixed, so the interface isn't abrupt: the barrier there is that of the mixed layer found, and not of the contact's own crystal and face, and the interface energy includes the heat of that reaction, as far as this thin cell and short search let it go", "the search could add or remove atoms at the chemical potentials given, as if from a reservoir, and the interface energy includes what that gained; had the two crystals been their only source, with pure elements left over, the same cells would give 0.69 J/m², or less if those elements reacted in turn"]}, "run_times": ["structure search with the learned potential PET-MAD, 4 runs (122 to 169 atoms): 577 to 679 s each on 16 vCPUs (AMD EPYC).", "r²SCAN relaxation in our DFT code, 4 runs (122 to 169 atoms): 153 to 360 s each on 16 vCPUs (AMD EPYC, Intel Xeon).", "r²SCAN single point in our DFT code (129 atoms): 796 s on 16 vCPUs (AMD EPYC).", "r²SCAN single point in our DFT code, 2 runs (138 to 169 atoms): 118 to 225 s each on 60 vCPUs (AMD EPYC).", "r²SCAN single point in our DFT code (122 atoms): 196 s on 16 vCPUs (AMD EPYC)."]}